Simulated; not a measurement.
{"formula": "MgInAlF6", "space_group": "P312", "property": "Bader charges", "method": {"name": "r²SCAN, with Bader's analysis of the density", "program": "our DFT code", "known_error": "In our tests on over 100 crystals, our DFT code's and VASP's mean charges of an element differed by 0.01 e in the median, and by about 0.3 e at most, in perchlorates, where our DFT code's match a calculation with all the electrons."}, "notes": ["A Bader charge is not an oxidation state: in a salt it's usually smaller, and in an alloy it also counts how the atoms share the space.", "Our own script averages the atoms' charges, and gives any maximum of the density on a bond between two like atoms of a non-metal or metalloid to those atoms.", "The remaining notes are on the crystal's structure and ground state.", "The gap of a halide in r²SCAN is typically 25 to 35% too narrow, by our tests."], "values": {"mean_charges_e": {"Mg": 1.79, "In": 0.98, "Al": 2.63, "F": -0.9}, "mean_basin_volumes_Å3": {"Mg": 4.5, "In": 31.4, "Al": 3.0, "F": 15.6}}, "structure": {"cell": {"a": 5.108, "c": 6.015}, "sites": [["Mg", "1a", 0, 0, 0], ["In", "1d", "1/3", "2/3", 0.5], ["Al", "1e", "2/3", "1/3", 0], ["F", "6l", 0.3584, 0.0568, 0.8297]], "relaxed_in": "r²SCAN", "starting_structure": "a calculated one from the Alexandria database"}, "ground_state": {"method": "r²SCAN", "program": "our DFT code", "energy_above_hull_meV_per_atom": 49, "magnetic_order": "none"}, "notes_on_the_results": {"notes": ["The basins leave out 2% of the cell, where the density is under 0.001 electrons per bohr³."]}, "run_times": {"this_property": ["Our DFT code, r²SCAN single point with Bader charges (9 atoms, 294 k-points): 10 s on 4 vCPUs (AMD EPYC)."]}}